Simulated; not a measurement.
{"formula": "DyAuAl", "space_group": "Pnma", "property": "optical response and colour of a metal", "method": {"name": "r²SCAN", "program": "our DFT code", "known_error": "In our tests on 21 metals, its reflectance near 633 nm missed the measured one by 4 percentage points in the median, but by 19 to 28 in copper, TiN and AuAl₂, and in an earlier test by 38 in VN."}, "notes": ["The spectrum is that of independent particles, without local fields or spin–orbit coupling. The free electrons' damping isn't calculated, but taken as 0.1 eV. The transitions between bands are smeared by 0.1 eV, and their lifetimes, which would smooth peaks and dips, are left out.", "A reflectance is a flat surface's at normal incidence, and the colour is that of its mirror reflection in daylight. They and ε are means over polarisations. The film is free-standing and has that mean ε, and the sunlight is AM1.5G. The sphere is far smaller than the wavelength, and a value for a range is a mean over photon energy.", "r²SCAN puts the filled d bands of Au too high, so any transitions from them begin too low, in a true metal by some tenths of an eV. The 4f electrons of Dy are held in the core, so every transition from or to them is missing.", "The lowest plasmon is taken as the first energy at which ε₁ rises through zero with an ε₂ under 2, or under 5 if that zero is sharp. The strongest peak of energy loss can lie far higher. Over 8 eV ε₁ often grazes zero, so the plasmon can be many eV wide, and another zero could have counted. Its energy hasn't been tested against measurement.", "The remaining notes are on the crystal's structure and ground state.", "Dy is calculated as trivalent, with its 4f electrons held in the core, so their moment and levels are left out. Its PAW file is pslibrary's, regenerated with an added f projector that was set by agreement with VASP.", "The ground state's values with spin–orbit coupling are our DFT code's without it, plus the changes that VASP finds in r²SCAN, since our DFT code can't add it with our PAW files that hold 4f electrons in the core."], "values": {"unscreened_plasma_energy_of_free_electrons_eV": 3.58, "least_unscreened_plasma_energy_over_polarisations_eV": 2.78, "polarisation_of_plasmon_and_onset": "along b", "lowest_plasmon_eV": 13.8, "interband_onset_eV": null, "reflectance_percent": {"450 nm": 45, "550 nm": 52, "633 nm": 58, "650 nm": 59}, "permittivity_at_633_nm": {"ε1": -4.3, "ε2": 17}, "interband_ε2": {"0.5 eV": 52, "0.75 eV": 35, "1 eV": 35, "1.25 eV": 30, "1.5 eV": 22, "2 eV": 16, "3 eV": 8.8, "5 eV": 8.5}, "plasmonic_quality_−ε1/ε2_at_633_nm": 0.25, "colour_CIELAB": {"L*": 78, "a*": 3, "b*": 8, "C*": 8}, "sunlight_absorbed_by_an_opaque_piece_percent": 42, "daylight_through_a_10_nm_film_percent": 31, "width_of_hyperbolic_range_eV": 0.0, "absorption_of_a_small_sphere_in_water_um2_per_um3": {"400 to 700 nm": 22, "700 to 1350 nm": 5.6}, "mean_interband_ε2_from_800_to_2500_nm": 33}, "structure": {"cell": {"a": 7.187, "b": 4.437, "c": 7.739}, "sites": [["Dy", "4c", 0.0083, 0.25, 0.1977], ["Au", "4c", 0.2871, 0.25, 0.9057], ["Al", "4c", 0.1729, 0.25, 0.5785]], "relaxed_in": "r²SCAN", "starting_structure": "a calculated one from the Materials Project"}, "ground_state": {"method": "r²SCAN", "program": "our DFT code", "energy_above_hull_meV_per_atom": 0, "magnetic_order_without_4f_moments": "none"}, "notes_on_the_results": {"notes": ["The free electrons' plasma energy is 3.58 eV (2.8 along a, 4.6 along b and 3.1 along c). The plasmon is given for light polarised along b, where the crystal conducts best. That polarisation's ε₁ first rises through zero at 2.28 eV, but with an ε₂ of 7.4 that is too damped to count as a plasmon. The lowest zero that is sharp, or has little loss, is the plasmon at 13.80 eV.", "Up to 8 eV, the mean ε₂ of the transitions between bands has a local peak of 9.3 at 4.6 eV. For light polarised along b, the ε₂ of the transitions between bands is already over 1 at 0.3 eV, the lowest energy that is looked at, so no onset is given. A clear window, in which it stays under 1 just above the plasmon, is looked for only where the plasmon lies under 5 eV.", "At 633 nm, by axis, ε is −9.3 + 14i along a, −4.1 + 10i along b and 0.58 + 27i along c. Depending on the polarisation, it reflects 64% along a, 53% along b and 58% along c, a contrast of 11 points.", "The absorption of a small sphere of it in water has no strong, clear peak between 0.5 and 5 eV, but rises to 54 μm² per μm³ by 5 eV. The sphere's plasmon needs ε₁ near −3.5 and a small ε₂.", "From 2.28 eV to 3.91 eV, ε₁ is negative for one polarisation and positive for another, and that is the widest of several such stretches. But to count as hyperbolic it has to be larger in size than ε₂ in both, and no such range is 0.05 eV wide. Within that stretch it comes nearest at 2.56 eV, where ε is −1.3 + 7.3i along a, 4.1 + 8.3i along b and −8.1 + 15i along c."]}, "run_times": {"this_property": ["Our DFT code, r²SCAN single point with independent-particle optics (12 atoms, 224 k-points, 91 empty bands): 38 min on 4 vCPUs (AMD EPYC)."]}}